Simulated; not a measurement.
{"formula": "C22H32Cl2Cu2N6O10", "space_group": "P-1", "property": "effective masses", "method": {"name": "r²SCAN+rVV10 without spin–orbit coupling or phonons, as the bare bands' conductivity masses, averaged over each edge's carriers at 300 K", "program": "The DFT code and BoltzTraP2 26.3.1"}, "notes": ["A carrier's mass is the harmonic mean over directions.", "The distance to the next band is the least at one k-point, among the states within 0.1 eV of the edge.", "The moments are held in their order, which a real crystal may have lost at 300 K. Another order, even of nearly the same energy, can halve or double a heavy mass.", "Values are capped at 50 mₑ. A heavier mass is only rough, and the interpolation's noise can make it far too light.", "Coordinates of k are in the reciprocal axes of the conventional cell.", "The remaining notes are on the crystal's structure and ground state.", "Without a U, the gap in r²SCAN+rVV10 of a compound with moments on an open d shell can be several times too narrow.", "r²SCAN+rVV10 can choose the wrong magnetic order, or give one to a crystal that really has none."], "caution": "Some of these results are doubtful; see the notes after them.", "structure": {"cell": {"a": 7.127, "b": 8.532, "c": 10.71, "alpha": 92.99, "beta": 97.91, "gamma": 93.47}, "sites": [["N", "2i", 0.0255, 0.4419, 0.1271], ["N", "2i", 0.1337, 0.1103, 0.1952], ["N", "2i", 0.2811, 0.2398, 0.4223], ["H", "2i", 0.0303, 0.2729, 0.9798], ["H", "2i", 0.0082, 0.078, 0.1392], ["H", "2i", 0.0271, 0.9932, 0.3394], ["H", "2i", 0.0713, 0.4958, 0.8325], ["H", "2i", 0.0944, 0.7935, 0.4702], ["H", "2i", 0.1834, 0.7341, 0.9525], ["H", "2i", 0.1905, 0.8858, 0.2666], ["H", "2i", 0.2239, 0.889, 0.6908], ["H", "2i", 0.2379, 0.0975, 0.1395], ["H", "2i", 0.2283, 0.6329, 0.1674], ["H", "2i", 0.2763, 0.4909, 0.0509], ["H", "2i", 0.3293, 0.0127, 0.4839], ["H", "2i", 0.412, 0.718, 0.8318], ["H", "2i", 0.417, 0.2424, 0.6043], ["H", "2i", 0.4528, 0.072, 0.3594], ["H", "2i", 0.4585, 0.4458, 0.7534], ["Cu", "2i", 0.1475, 0.3316, 0.2779], ["C", "2i", 0.0741, 0.6559, 0.983], ["C", "2i", 0.1599, 0.0034, 0.2997], ["C", "2i", 0.1653, 0.5569, 0.0856], ["C", "2i", 0.1783, 0.7206, 0.5328], ["C", "2i", 0.2116, 0.5694, 0.4829], ["C", "2i", 0.2473, 0.7711, 0.6559], ["C", "2i", 0.3107, 0.4683, 0.5676], ["C", "2i", 0.3185, 0.0762, 0.3975], ["C", "2i", 0.3407, 0.3094, 0.5315], ["C", "2i", 0.3535, 0.6748, 0.7367], ["C", "2i", 0.3813, 0.5247, 0.6921], ["O", "2i", 0.1514, 0.5326, 0.3644], ["O", "2i", 0.1949, 0.2149, 0.7928], ["O", "2i", 0.2642, 0.0128, 0.9321], ["O", "2i", 0.4141, 0.2683, 0.9796], ["O", "2i", 0.496, 0.1086, 0.8103], ["Cl", "2i", 0.3431, 0.1516, 0.8785]], "relaxed_in": "r²SCAN+rVV10", "starting_structure": "a measured one from the Crystallography Open Database"}, "values": {"electron_mass_mₑ": "over 50", "electron_masses_by_direction_mₑ": {"along b": 41, "at 19° from the normal to the ab plane": "over 50", "at 19° from a": "over 50"}, "electron_density_of_states_mass_mₑ": 16, "effective_density_of_conduction_states_at_300_K_per_cm3": 1.6e+21, "conduction_bottom_at": "zone-boundary point k = (0.5, −0.5, 0)", "distance_to_the_next_conduction_band_of_its_spin_eV": 0.73, "hole_mass_mₑ": "over 50", "hole_masses_by_direction_mₑ": {"at 3° from b": 22, "at 11° from the normal to the ab plane": "over 50", "at 11° from a": "over 50"}, "hole_density_of_states_mass_mₑ": 16, "effective_density_of_valence_states_at_300_K_per_cm3": 1.6e+21, "valence_top_at": "Γ", "distance_to_the_next_valence_band_of_its_spin_eV": 0.17}, "ground_state": {"method": "r²SCAN+rVV10", "program": "dft", "energy_above_hull_meV_per_atom": 423, "magnetic_order": "antiferromagnetic"}, "notes_on_the_results": {"notes": ["Electrons, whose edge lies at the zone-boundary point k = (0.5, −0.5, 0): 41.1 mₑ along b, 220 at 19° from the normal to the ab plane and 1300 at 19° from a, with a harmonic mean of 100. Their density-of-states mass, with all bands and valleys, is 15.7 mₑ. At the edge's own wavevector, the next band of its spin lies 0.74 eV higher. Among the states within 0.1 eV of the edge, that vertical distance falls to about 0.73 eV.", "Holes, whose edge lies at Γ: 21.5 mₑ at 3° from b, 210 at 11° from the normal to the ab plane and 410 at 11° from a, with a harmonic mean of 56. Their density-of-states mass, with all bands and valleys, is 15.8 mₑ. At the edge's own wavevector, the next band of its spin lies 0.33 eV lower. Among the states within 0.1 eV of the edge, that vertical distance falls to about 0.17 eV.", "HSE06 puts the valence top at zone-boundary point k = (0.5, 0, 0), so the holes' masses may differ from these.", "The gap of these bands, 1.66 eV, is well under HSE06's, 3.21, but HSE06 can overstate the gaps of such compounds, so either may be the nearer."], "on_the_method": {"known_error": "We have no test on magnets or on crystals of molecules or on bands as narrow as its electrons' and holes', whose masses depend strongly on the functional, and whose real carriers often hop as small polarons."}}, "run_times": {"this_property": ["r²SCAN+rVV10 single point with band energies, 5 runs (74 atoms, 72 k-points, spin-polarised): from 2.9 min (bands at 1 k-point) to 12 min (bands at 320 k-points) on 16 vCPUs (Intel Xeon), summing to 32 min.", "BoltzTraP2, band interpolation and Boltzmann transport (74 atoms, 8 bands, 46 irreducible k-points): 2 s on 4 vCPUs (AMD EPYC).", "Together these used 8.5 vCPU-hours."]}}